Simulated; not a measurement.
{"step": "SiH3SiH2* → SiH3* + SiH2*", "face": "Mo(110)", "about": "Part of a network of reactions for the thermal atomic layer deposition of Mo on itself. The slab was cut from the crystal at rev-vdW-DF2's lattice (a = 3.149 Å), and is 6.7 Å thick, with its lowest 50% of atoms held. In rev-vdW-DF2's tests of this slab with Cl, CO and an adatom, a finer k-mesh than the energies' moved an energy of adsorption by up to 0.03 eV (1.5%), a wider cell (where the site was the same) by 0.02 eV (0.8%), and more held layers by 0.02 eV (0.9%), where the percentages are of those energies' mean size. ", "method": "Plane-wave PAW DFT in our DFT code. rev-vdW-DF2 made the structures and vibrations, from starts that learned potentials proposed, and r²SCAN+rVV10, optB88-vdW and RPBE are single points on those structures. optB88-vdW is close kin to rev-vdW-DF2, so their agreement shows little, and RPBE has no dispersion, so it binds large fragments too weakly. A star marks what is adsorbed. Each fragment is alone in its cell on a clean face, where a film that grows is crowded and rough. Energies are electronic, with no zero-point energy unless they say so. The slab is Mo64, with its lowest 32 atoms held, in a cell of 1.12 nm² by 25 Å, with a dipole correction. Its k-mesh is 2×2 shifted for structures and 3×3 for energies, which are extrapolated from a Gaussian smearing of 0.2 eV. Each energy had a search for lower electronic states. rev-vdW-DF2's also tested for a magnet, and the other methods have spin only where it found one. Wavenumbers are with the slab held still, so by the reduced mass the stretch of a bond to one of its atoms is too low, by up to about half where that atom is much the lighter. Reactants and products are each at their lowest found, and apart, from runs that aren't among those timed here. Atoms count as bonded within 1.22 times the sum of their covalent radii plus 0.1 Å, and hollows of different stacking aren't told apart.", "search": "The learned potential PET-MAD began 36 scans and 80 guesses with the bonds half made, and refined the lowest. Another learned potential climbed from 32 copies of the lowest tops. DFT tried 3 of the lowest paths, and a lower one may exist. Moves between sites and conformers are taken to be faster than the step. One calculator jumped between all these structures, which is the likely cause of any warning on its trajectory's energy.", "known_errors": ["Against 15 barriers of small molecules on Ru, Rh, Ir and NiAl, derived from measurements (three are those of functionals that match molecular beams, one of them RPBE), the mean absolute error was 0.41 eV (46% of the mean size) in rev-vdW-DF2, 0.50 (55%) in r²SCAN+rVV10, 0.35 (39%) in optB88-vdW and 0.16 (18%) in RPBE. On average rev-vdW-DF2 put the 7 from the gas 0.56 eV (77%) too low, the 5 splittings on the surface 0.29 eV (31%) too low and the 3 recombinations 0.28 eV (22%) too high. In rev-vdW-DF2, 29 differences between them of over 0.2 eV (0.87 on average) were 58% off, and 86% had the right sign. So rev-vdW-DF2 missed our pass mark (0.2 eV and 25%, with differences under 50% off and 85% right in sign). RPBE met it. Trends between faces are barely tested. No measured case had a halogen, a precursor or a large ligand, or was on Mo or a silicide.", "A random 162 steps were searched again on PET-MAD alone, about three times as hard and from another seed. In rev-vdW-DF2 its top was over 0.1 eV lower (about 14% of a typical barrier) in 24, and that much higher in 11. Only 10 of the lower ones were converged saddles that lead to the products, and those were at most 0.5 eV lower.", "As a test of the program alone, VASP made r²SCAN+rVV10 single points on the same structures for 1099 steps of smaller fragments without spin. Its barriers differed from our DFT code's by a mean 0.004 eV (0.6% of their mean size), and by at most 0.03."], "outcome": "The top is a saddle that was converged on DFT's forces, with a negative curvature along its mode. DFT relaxations from its two sides gave the structures before and after it. Those could stop at 0.05 eV/Å, so either may be a shelf and no true minimum. The saddle's mode hardly changes the reacting Si–Si distance, so it's mainly another motion, such as a turn, a slide or an approach to the slab.", "top_above_the_reactants_eV": {"r²SCAN+rVV10": 0.27, "optB88-vdW": 0.3, "RPBE": 0.44}, "reaction_energy_eV": {"rev-vdW-DF2": -1.67, "r²SCAN+rVV10": -1.89, "optB88-vdW": -1.53, "RPBE": -1.42, "range": "0.47 eV, 29% of their mean size (0.36 eV without RPBE)", "signs": "agree"}, "rates": {"about": "By transition-state theory, at kT/h over the highest in free energy of the top and the two sides, with no tunnelling, diffusion or count of equivalent paths. Where two fragments meet, a constant is per site, and is to be multiplied by both coverages. The adsorbate's atoms vibrate harmonically on a rigid slab, with imaginary modes and those under 50 cm⁻¹ raised to that, which understates the entropy of what is loosely bound.", "°C": [200, 300, 400], "forward": {"rev-vdW-DF2_zero_point_change_to_the_top_eV": -0.03, "rev-vdW-DF2_prefactor_over_the_top_at_300_°C_per_s": "9.6e+11", "log10_rate_constant_per_s": {"rev-vdW-DF2": [9.3, 9.8, 10.1], "r²SCAN+rVV10": [9.3, 9.8, 10.1], "optB88-vdW": [9.1, 9.6, 10.0], "RPBE": [7.5, 8.3, 8.9], "range": [1.8, 1.5, 1.2], "range_without_RPBE": [0.2, 0.2, 0.1]}}, "backward": {"rev-vdW-DF2_zero_point_change_to_the_top_eV": 0.04, "rev-vdW-DF2_prefactor_over_the_top_at_300_°C_per_s": "2.9e+12", "log10_rate_constant_per_s": {"rev-vdW-DF2": [-8.7, -5.0, -2.4], "r²SCAN+rVV10": [-11.0, -6.9, -4.0], "optB88-vdW": [-7.4, -3.9, -1.5], "RPBE": [-7.8, -4.3, -1.8], "range": [3.6, 3.0, 2.5], "range_without_RPBE": [3.6, 3.0, 2.5]}}}, "in_rev-vdW-DF2": {"apart": {"SiH3SiH2*": "Si to 3 Mo; H to 1 Mo (×2)", "SiH2*": "Si to 4 Mo; H to 1 Mo", "SiH3*": "Si to 3 Mo; H to 1 Mo (×2)"}, "along_the_path": {"before": {"eV_against_the_top_on_the_structures_mesh": -0.23, "parting_Si1–Si4_Å": 2.35, "bonded": "Si to 3 Mo; H to 1 Mo (×2)"}, "top": {"eV_against_the_top_on_the_structures_mesh": 0.0, "parting_Si1–Si4_Å": 2.33, "bonded": "Si to 3 Mo; H to 1 Mo (×2)"}, "after": {"eV_against_the_top_on_the_structures_mesh": -1.69, "parting_Si1–Si4_Å": 3.38, "bonded": "Si to 3 Mo; H to 1 Mo (×3); Si to 4 Mo; H to 3 Mo"}}, "at_the_top": {"bonds_to_the_slab_Å": {"Si1–Mo(s)": [2.51, 2.52, 2.55], "H2–Mo(s)": [1.95], "H3–Mo(s)": [1.94]}, "own_bonds_Å": {"Si1–H2": 1.63, "Si1–H3": 1.66, "Si1–Si4": 2.33, "Si4–H5": 1.52, "Si4–H6": 1.49, "Si4–H7": 1.49}, "bader_charge_e": -0.44, "bader_charges_e": {"Si1": 0.56, "H2": -0.58, "H3": -0.55, "Si4": 2.04, "H5": -0.65, "H6": -0.63, "H7": -0.63}, "work_function_eV": {"clean": 4.84, "with_it": 4.48}, "d_band_centre_of_the_bonded_atoms_when_clean_eV": -0.21, "largest_move_of_a_slab_atom_Å": 0.14, "wavenumbers_cm-1": "130i 63 125 177 206 266 384 451 471 482 564 791 858 880 959 1014 1363 1446 1945 2135 2156", "structure_Å": "Si1 0.00 0.00 1.87; H2 -0.48 -1.56 1.99; H3 -1.43 0.84 1.99; Si4 1.60 0.73 3.40; H5 2.73 1.23 2.52; H6 1.09 1.86 4.23; H7 2.12 -0.39 4.24; Mo(s) -0.37 -1.70 0.05; Mo(s) -1.40 1.02 0.06; Mo(s) 1.48 0.97 0.04"}}, "notes": ["Past the top further bonds part, to give 2 SiH2* + H*, so the path doesn't end at the equation's products, and any backward rate follows only from detailed balance."], "run_times": ["a search for a fragment's poses with the learned potential PET-MAD (71 atoms): 104 s on 16 vCPUs (AMD EPYC).", "a search for a step's saddles with the learned potential PET-MAD, 2 runs (71 atoms): 878 to 1,593 s each on 16 vCPUs (AMD EPYC).", "rev-vdW-DF2 search for a saddle and its ends in our DFT code, with the learned potential PET-MAD choosing the steps, 2 runs (71 atoms): 502 to 595 s each on 16 vCPUs (AMD EPYC).", "rev-vdW-DF2 relaxation of a slab in our DFT code (64 atoms): 29 s on 16 vCPUs (AMD EPYC).", "rev-vdW-DF2 single point on a slab in our DFT code, with a search for lower electronic states, 3 runs (64 to 71 atoms): 20 to 281 s each on 16 vCPUs (AMD EPYC).", "r²SCAN+rVV10 single point on a slab in our DFT code, with a search for lower electronic states, 2 runs (64 to 71 atoms): 139 to 166 s each on 16 vCPUs (AMD EPYC).", "optB88-vdW single point on a slab in our DFT code, with a search for lower electronic states, 2 runs (64 to 71 atoms): 41 to 46 s each on 16 vCPUs (AMD EPYC).", "RPBE single point on a slab in our DFT code, with a search for lower electronic states, 2 runs (64 to 71 atoms): 32 to 45 s each on 16 vCPUs (AMD EPYC).", "searches for saddles and their ends with a learned potential, and not DFT (71 atoms): 17 s on one shared H100.", "rev-vdW-DF2 force constants of an adsorbate by finite differences in our DFT code, 2 runs (71 atoms): 171 to 289 s each on 16 vCPUs (AMD EPYC)."]}